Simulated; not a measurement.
{"formula": "AgBiZnO4", "space_group": "Imma", "property": "Bader charges", "method": {"name": "r²SCAN, with Bader's analysis of the density", "program": "our DFT code", "known_error": "In our tests on over 100 crystals, our DFT code's and VASP's mean charges of an element differed by 0.01 e in the median, and by about 0.3 e at most, in perchlorates, where our DFT code's match a calculation with all the electrons."}, "notes": ["A Bader charge is not an oxidation state: in a salt it's usually smaller, and in an alloy it also counts how the atoms share the space.", "Our own script averages the atoms' charges, and gives any maximum of the density on a bond between two like atoms of a non-metal or metalloid to those atoms.", "Electrons between the atoms, as in an electride, count as an atom's unless the density has a maximum there.", "The values leave out spin–orbit coupling.", "The remaining notes are on the crystal's structure and ground state.", "r²SCAN puts Cu's and Ag's filled d levels too high, so such a compound's gap is typically 0.8 to 1.5 eV too narrow, and can close."], "structure": {"cell": {"a": 6.229, "b": 6.68, "c": 9.258}, "sites": [["Ag", "4e", 0, 0.25, 0.657], ["Bi", "4a", 0, 0, 0], ["Zn", "4c", 0.25, 0.25, 0.25], ["O", "8h", 0, 0.0414, 0.2242], ["O", "8i", 0.2252, 0.25, 0.0069]], "relaxed_in": "r²SCAN", "starting_structure": "a calculated one from the Alexandria database"}, "values": {"mean_charges_e": {"Ag": 0.7, "Bi": 2.46, "Zn": 1.36, "O": -1.13}, "mean_basin_volumes_Å3": {"Ag": 20.0, "Bi": 13.6, "Zn": 9.5, "O": 13.3}}, "ground_state": {"method": "r²SCAN", "program": "our DFT code", "energy_above_hull_meV_per_atom": 80, "magnetic_order": "none"}, "notes_on_the_results": {"notes": ["The remaining notes are on the crystal's structure and ground state.", "Spin–orbit coupling takes the ground state's density of states at the Fermi level from 0.08 to 0.00 per eV per atom."]}, "run_times": {"this_property": ["Our DFT code, r²SCAN single point with Bader charges (14 atoms, 8×8×8 k-mesh): 15 s on 16 vCPUs (AMD EPYC)."]}}